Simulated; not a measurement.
{"title": "Dissociative adsorption, on bare Rh(111): InMe₃ dissociates at its bond to Me", "sort": "dissociative adsorption", "process": "Steps of this sort occur in chemical vapour and atomic layer deposition. These molecules and this surface are one of many combinations that were calculated for comparison, and need not be a working process.", "equation": "InMe₃ → InMe₂* + Me*", "notation": "A star marks what is bound to the surface. Me is methyl.", "surface": "bare Rh(111)", "molecules": ["InMe₃, trimethylindium (TMIn)"], "series": [{"series": "on several surfaces: InMe₃ dissociates at its bond to Me", "what_changes": "the surface", "here": "bare Rh(111)"}, {"series": "on bare Rh(111): MMe₃ dissociates at its bond to Me", "what_changes": "the central atom M", "here": "In"}], "method": {"slab": "The slab was cut from the bulk crystal, with 4 atomic layers. The lowest 2 are held at the bulk's places. The cell has r²SCAN+rVV10's own lattice constants. For this record DFT relaxed all but the 32 held atoms of the slab's 64 (Rh₆₄), in a periodic cell of 10.71 by 10.71 Å at 120° (0.99 nm²) that is 25 Å high.", "dft": "Plane-wave PAW DFT in our DFT code, with a cutoff of 510 eV (around which the plane waves fade out), a 3×3 mesh of k-points centred on Γ, Gaussian smearing of 0.2 eV and a dipole correction. Each gas is one molecule in a box, at the same cutoff. Structures were converged on r²SCAN+rVV10's own forces, to 0.03 eV/Å unless a doubt says otherwise, by our optimiser, in which a learned potential only chooses the next point. Each energy is then a single point with a search for lower electronic states, magnetic ones included. That search keeps the metal's magnetic order. The values in rev-vdW-DF2 and RPBE are such single points on r²SCAN+rVV10's structures, and not those methods' own minima or saddles. RPBE has no dispersion term, so can put a state that dispersion binds, as it does a large adsorbed molecule, far too high.", "search": "Paths were searched with the potential PET-MAD (PET-MAD-S 1.6, learned from r²SCAN without spin), with D3(BJ) added. From 4 choices of reacting atoms it relaxed 160 poses with the bonds half made, tried to climb from 20 of them to saddles, and drove the bonds from 20 other starts, and found 16 paths, repeats included. The choices were of these sorts: over one Rh atom; with the molecule's In brought to a Rh atom bonded to nine Rh, and its C to a Rh atom bonded to nine Rh. A second learned potential made 80 further searches for saddles and relaxed 200 poses of the adsorbed gas. One of the lowest paths was then tried in DFT. A lower path, or another reaction altogether, may exist. Any barrier between the gas and the path's start wasn't searched for in DFT.", "zero_point_terms": "They are harmonic, from the vibrations of 14 atoms at and around the reacting bonds, with all the others held. Each is for r²SCAN+rVV10's own states, and needn't suit a method whose value is between others."}, "known_errors": ["This sort of step missed our check against measurements. Against 10 barriers from the gas to the dissociation of H₂, CH₄ and NH₃ on elemental metals, derived from experiments, r²SCAN+rVV10 was off by 0.34 eV on average (55% of their mean size), and too low in 9. Of 24 differences over 0.3 eV between those cases, r²SCAN+rVV10 had the right sign in 24, and was off by 0.26 eV (35%) on average. Most of the references are for a rigid face, where ours relaxes. That of H₂ on Ru is on the way in from the gas, where ours is a later saddle. No precursor was checked.", "In 97 random steps of this kind, searched with one potential, a second search with twice the tries found a path more than 0.1 eV lower, or one with no barrier, in 16, where barriers averaged 0.9 eV. Three slower ones hadn't ended, and neither search can find a mechanism that wasn't among its routes.", "On our structures, mostly of non-metals, VASP's single points repeated 133 of r²SCAN+rVV10's barriers to 0.008 eV on average (1% of their mean size), and 159 reaction energies to 0.012 eV (1%). A finer k-mesh moved such values by under 0.01 eV on average (under 1%), and by 0.17 eV at most.", "Energies are electronic ones, extrapolated to no smearing, with no zero-point, thermal or entropy terms and no spin–orbit coupling. They hold for this slab and coverage, and the slab's size wasn't varied for this case."], "doubts": ["Some of these results are doubtful; see the notes after them."], "reacting_bonds": {"site_and_mechanism": "over one Rh atom (as the search began, since a pair that it drew together doesn't meet on the path)", "bonds_to_break": ["In65–C70"], "pairs_that_the_search_drew_together": ["In65–Rh55", "C70–Rh55"]}, "outcome": "No barrier was found along this path. DFT followed it downhill to the reacted state. It starts 0.61 eV below the reactants apart, with the gas's nearest atom 3.3 Å from one of the surface's.", "values": [{"quantity": "barrier from the path's start to its end", "definition": "No saddle was found, in r²SCAN+rVV10. The other methods didn't test that.", "eV": {"r²SCAN+rVV10": 0.0}}, {"quantity": "reaction energy", "definition": "The energy of the path's end less that of the reactants apart. It's negative where the step releases energy. The product is the minimum in which this path ends, and may not be the lowest.", "eV": {"r²SCAN+rVV10": -2.72, "rev-vdW-DF2": -2.35, "RPBE": -0.85}, "agreement": "The slab's 2 methods with dispersion agree on the sign, and span 0.37 eV, or 14% of r²SCAN+rVV10's value. RPBE, without dispersion, has the same sign as r²SCAN+rVV10.", "zero_point_term_to_add_eV": {"r²SCAN+rVV10": -0.04}}], "notes": ["A separate search over sites and conformers found no product of this equation alone that lies more than 0.05 eV below this path's.", "In rev-vdW-DF2 the atoms' moments differ much from r²SCAN+rVV10's in the surface before the step and the path's end.", "In RPBE the atoms' moments differ much from r²SCAN+rVV10's in the surface before the step and the path's end."], "states": {"about": "All of these are r²SCAN+rVV10's, unless a key names another method. An atom's number is its place in the cell, and a bonded neighbour is any atom within about 1.3 times the sum of the covalent radii, which at a saddle can be a mere contact. Energies count from the surface before the step, with any arriving gas far away. Atoms' moments are Hirshfeld's. Where a molecule has no bound empty level, its LUMO is a state of its box. A d band's centre is taken from 10 eV below the Fermi level to 5 eV above. The dipole is the whole cell's, and is positive where its positive end is on top.", "in_order": [{"state": "the surface before the step", "is": "a minimum", "bonded_neighbours_Å": {"Rh55": "9 Rh at 2.66 to 2.68"}, "bader_charges_e": {"Rh55": -0.05}, "moments_muB": {"cell": 0.5, "Rh55": -0.46}, "work_function_eV": 5.22, "d_band_centres_from_the_fermi_level_eV": {"Rh55": -1.95}, "cell's_moment_by_method_muB": {"r²SCAN+rVV10": 0.5, "rev-vdW-DF2": 0.0, "RPBE": 0.0}, "dipole_e_Å": 0.01}, {"state": "the arriving gas", "is": "a molecule of InC₃H₉", "lengths_Å": {"In65–C70": 2.17}, "bonded_neighbours_Å": {"In65": "C66 2.17, C70 2.17, C74 2.17", "C70": "H71 1.09, H72 1.09, H73 1.09, In65 2.17"}, "bader_charges_e": {"In65": 1.23, "C70": -0.38}, "homo_lumo_gap_eV": {"r²SCAN+rVV10": 4.75}}, {"state": "the path's start", "is": "no minimum, but the point from which DFT's free relaxation began, as the potential's search placed it", "energy_eV": -0.61, "lengths_Å": {"In65–C70": 2.18, "In65–Rh55": 4.04, "C70–Rh55": 3.61}}, {"state": "the path's end", "is": "a minimum", "energy_eV": -2.72, "lengths_Å": {"In65–C70": 4.24, "In65–Rh55": 3.88, "C70–Rh55": 2.28}, "bonded_neighbours_Å": {"Rh55": "C70 2.28, 9 Rh at 2.66 to 2.71", "In65": "C66 2.18, C74 2.20, Rh57 2.76, Rh60 2.78, Rh56 2.79", "C70": "H73 1.11, H72 1.11, H71 1.12, Rh50 2.23, Rh51 2.27, Rh55 2.28"}, "bader_charges_e": {"Rh55": 0.05, "In65": 1.01, "C70": -0.36, "sum over the atoms from the gas": 0.08}, "moments_muB": {"cell": 1.11, "Rh55": -0.25, "In65": -0.01, "C70": -0.01}, "work_function_eV": 4.64, "dipole_e_Å": 0.33, "other_bonds_since_the_reactants": "Rh50–C70, Rh51–C70, Rh56–In65, Rh57–In65 and Rh60–In65 formed"}]}, "structures": {"about": "Positions in Å of the reacting groups and the atoms that hold them, with the vacuum along +z. The slab is periodic in its plane, so two bonded atoms may be printed a cell apart. The minima and saddles are r²SCAN+rVV10's.", "the path's start": "Rh50 4.02 -0.77 12.50; Rh51 2.68 1.55 12.51; Rh55 5.36 1.55 12.52; Rh56 4.02 3.87 12.51; Rh57 5.36 6.19 12.51; Rh60 6.69 3.87 12.52; In65 4.95 2.61 16.40; C66 6.24 4.30 16.83; H67 7.08 4.39 16.14; H68 6.65 4.12 17.83; H69 5.69 5.24 16.86; C70 5.84 0.65 15.99; H71 5.15 -0.02 15.47; H72 6.06 0.22 16.97; H73 6.77 0.72 15.43; C74 2.88 2.69 17.06; H75 2.87 2.31 18.09; H76 2.50 3.71 17.08; H77 2.21 2.07 16.47", "the path's end": "Rh50 4.02 -0.79 12.54; Rh51 2.66 1.55 12.53; Rh55 5.37 1.54 12.54; Rh56 4.01 3.89 12.52; Rh57 5.36 6.22 12.51; Rh60 6.72 3.86 12.51; In65 5.38 4.69 14.81; C66 7.04 5.40 16.04; H67 7.94 4.85 15.76; H68 6.81 5.26 17.09; H69 7.19 6.46 15.82; C70 4.01 0.73 14.17; H71 4.00 -0.30 14.60; H72 3.12 1.25 14.59; H73 4.90 1.24 14.61; C74 3.61 3.94 15.87; H75 3.92 3.11 16.51; H76 3.27 4.77 16.49; H77 2.80 3.62 15.22"}, "notes_on_the_results": {"doubts": ["In r²SCAN+rVV10 this slab is slightly lower with weak magnetic moments, which are probably an artefact of the functional."]}, "run_times": ["search for the step's paths with the learned potential PET-MAD and D3(BJ) (77 atoms): 1,464 s on 16 vCPUs (Intel Xeon).", "first guesses at the step's saddles with the learned potential PET-MAD and D3(BJ) (77 atoms): 234 s on 16 vCPUs (Intel Xeon).", "searches for saddles and their ends with a learned potential, and not DFT, 2 runs (77 atoms): 6 to 20 s each on one shared H100.", "relaxations with a learned potential, and not DFT, 2 runs (77 atoms): 12 to 36 s each on one shared H100.", "checks of the proposed structures with the learned potential PET-MAD and D3(BJ), 2 runs (77 atoms): 19 to 80 s each on 8 vCPUs (AMD EPYC).", "r²SCAN+rVV10 relaxation in our DFT code, with the learned potential PET-MAD choosing the steps, 7 runs (64 to 77 atoms): 170 to 1,945 s each on 16 vCPUs (AMD EPYC, Intel Xeon, Intel Xeon 6975P-C).", "r²SCAN+rVV10 single point in our DFT code, with a search for lower electronic states, 9 runs (64 to 77 atoms): 380 to 2,194 s each on 16 vCPUs (AMD EPYC, Intel Xeon).", "r²SCAN+rVV10 relaxation of a molecule in our DFT code, with the learned potential PET-MAD choosing the steps (13 atoms): 16 s on 8 vCPUs (AMD EPYC).", "r²SCAN+rVV10 single point of a molecule in our DFT code, with a search for lower electronic states (13 atoms): 22 s on 8 vCPUs (AMD EPYC).", "r²SCAN+rVV10 search for saddles and their ends in our DFT code, with the learned potential PET-MAD choosing the steps (77 atoms): 4,811 s on 16 vCPUs (AMD EPYC 9755).", "search for the lowest product with the learned potential PET-MAD and D3(BJ) (77 atoms): 331 s on 16 vCPUs (AMD EPYC).", "rev-vdW-DF2 single point of a molecule in our DFT code, with a search for lower electronic states (13 atoms): 30 s on 8 vCPUs (AMD EPYC).", "RPBE single point of a molecule in our DFT code, with a search for lower electronic states (13 atoms): 18 s on 8 vCPUs (AMD EPYC).", "rev-vdW-DF2 single point in our DFT code, with a search for lower electronic states, 2 runs (64 to 77 atoms): 252 to 353 s each on 16 vCPUs (AMD EPYC, Intel Xeon 6975P-C).", "RPBE single point in our DFT code, with a search for lower electronic states, 2 runs (64 to 77 atoms): 229 to 241 s each on 16 vCPUs (AMD EPYC).", "r²SCAN+rVV10 force constants by finite differences in our DFT code, 2 runs (64 to 77 atoms): 913 to 9,495 s each on 16 vCPUs (AMD EPYC, Intel Xeon).", "r²SCAN+rVV10 force constants by finite differences in our DFT code (13 atoms): 418 s on 8 vCPUs (AMD EPYC)."]}